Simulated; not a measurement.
{"formula": "NiRuF5", "space_group": "C2/c", "property": "magnetic ordering temperature, exchange couplings and magnons", "method": {"name": "r²SCAN+U (U = 2.4 eV on Ni) fit to collinear orders' energies, with a classical Monte Carlo", "program": "The DFT code and UppASD 6.0.2", "known_error": "On oxides and fluorides with a U it was mostly too low, and came within a quarter of the measured ordering temperature for 7 of 9 in our first test but only 1 of 11 in a second, where it gave 0.1 to 2 times the measured one, and it was far too high for a ferromagnetic iodide."}, "notes": ["These values belong to the calculated collinear order, which may well not be the real one, and another order would have others.", "The couplings are from the energies of collinear orders, with the relaxed crystal held. 24 runs were made, in cells of up to 28 atoms. The k-meshes have 60 to 120 points.", "The magnons are from linear spin-wave theory without anisotropy.", "The Curie–Weiss temperature is much rougher than an ordering temperature, and can have the wrong sign where couplings compete.", "A coupling's neighbours are the number of such pairs that an atom of its first site has, on average.", "With a U the couplings and magnons may still be too strong. Classical spins order too low, which can hide that in the temperature.", "The remaining notes are on the crystal's structure and ground state.", "r²SCAN+U can choose the wrong magnetic order, or give one to a crystal that really has none."], "caution": "The crystal's structure or ground state is in some doubt; see the notes after the results.", "values": {"neel_temperature_K": null, "mean_field_temperature_K": 67, "curie_weiss_temperature_K": -44, "model_keeps_the_order": true, "magnon_bandwidth_meV": 32, "fastest_magnon_speed_km_per_s": 5.7, "slowest_magnon_speed_km_per_s": 0.62, "mean_spins_with_what_they_induce_μB": {"Ni": 2.0, "Ru": 1.0}, "chief_couplings": [{"pair": "Ni–Ru", "distance_Å": 3.16, "neighbours": 2, "spins": "parallel", "J_meV": 0.52}, {"pair": "Ni–Ru", "distance_Å": 3.52, "neighbours": 2, "spins": "opposed", "J_meV": -7.85}, {"pair": "Ni–Ru", "distance_Å": 5.45, "neighbours": 2, "spins": "opposed", "J_meV": -0.1}, {"pair": "Ni–Ru", "distance_Å": 6.63, "neighbours": 2, "spins": "parallel", "J_meV": -0.29}, {"pair": "Ru–Ru", "distance_Å": 4.12, "neighbours": 2, "spins": "parallel", "J_meV": 0.1}, {"pair": "Ru–Ru", "distance_Å": 5.26, "neighbours": 4, "spins": "opposed", "J_meV": 0.05}, {"pair": "Ru–Ru", "distance_Å": 6.71, "neighbours": 2, "spins": "parallel", "J_meV": -0.18}, {"pair": "Ni–Ni", "distance_Å": 4.18, "neighbours": 2, "spins": "opposed", "J_meV": -0.15}, {"pair": "Ni–Ni", "distance_Å": 5.23, "neighbours": 4, "spins": "opposed", "J_meV": -0.05}, {"pair": "Ni–Ni", "distance_Å": 6.32, "neighbours": 2, "spins": "parallel", "J_meV": 0.84}]}, "structure": {"cell": {"a": 7.83, "b": 6.932, "c": 7.922, "beta": 116.93}, "sites": [["Ni", "4e", 0, 0.0954, 0.25], ["Ru", "4c", 0.25, 0.25, 0], ["F", "4e", 0, 0.7916, 0.25], ["F", "8f", 0.1097, 0.2862, 0.15], ["F", "8f", 0.2105, 0.0317, 0.4992]], "relaxed_in": "r²SCAN+U (U = 2.4 eV on Ni)", "starting_structure": "a calculated one from the Alexandria database"}, "ground_state": {"method": "r²SCAN+U", "program": "dft", "energy_above_hull_meV_per_atom": 172, "magnetic_order": "antiferromagnetic", "kind_of_order_is_decided_in_this_method": false}, "notes_on_the_results": {"notes": ["They are fitted to E = −Σ J e·e over pairs of unit vectors, so a positive J favours parallel spins. There are 16 couplings, out to 6.9 Å, which take in those of longer bonds. Of the couplings, 6 are too small to tell from none, and taken as none. The fit has no separate term for one bond within that reach. The fit misses the energies by 0.05 meV per spin, where those energies span 16 meV per spin.", "All of one atom's couplings add up to: Ni +18.5, Ru +16.0 meV. In such a sum each counts as positive where it favours this order. In the model, parallel spins lie 16 meV per spin above this order, with the structure held.", "In the model this order is stable against every small turn, so no spiral, canting or other order lies lower.", "In a classical Monte Carlo (UppASD) it orders at 27 K, against 67 K in mean field. In one direction the order has next to no stiffness, so the Monte Carlo's figure depends much on the shape of the sample that was simulated, and isn't given as a value.", "With the same couplings, quantum spins that all had one S would have mean-field and Curie–Weiss temperatures (S + 1)/S times as large as these classical ones. But the model's moments differ in size, and if the real spins do too, no such factor holds.", "The remaining notes are on the crystal's structure and ground state.", "The magnetic order is undecided, since the lowest states are too close to rank with confidence.", "The crystal has moments on Ru, which has no U, and in our tests on such compounds the gap in r²SCAN+U was typically a third of HSE06's.", "The ground state leaves out spin–orbit coupling, which is strong on Ru, and can change or remove the moments, and with them the order and any gap."]}, "run_times": {"this_property": ["r²SCAN+U single point, 24 runs (spin-polarised): from 12 s (14 atoms, 120 k-points) to 1.7 min (28 atoms, 60 k-points) on 16 vCPUs (AMD EPYC), summing to 14 min.", "UppASD, classical Heisenberg Monte Carlo temperature scan with the model's ground state and spin waves (8 spins and 64 couplings per cell, supercells of some thousands of spins): 20 s on 16 vCPUs (AMD EPYC).", "Together these used 3.7 vCPU-hours."]}}